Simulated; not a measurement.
{"formula": "ZrMoFe", "space_group": "Amm2", "property": "magnetic ground state among collinear orders", "method": {"name": "r²SCAN", "program": "dft", "known_error": "On metals of V to Ni other than oxides and halides in our tests, it told rightly whether a magnet has a net moment or is an antiferromagnet in 82 of 96, made strong magnets' net moments 14% too large on average, and gave moments to 13 of 22 that have no magnetic order. Its competing phases and elements may have used any of our builds. Put on one zero, their energies agreed within 0.13 meV per atom in nine of ten, but about one magnetic run in fifty ended in another state."}, "notes": ["The moments are spins alone, and a site's is that within a sphere whose radius is about 0.4 of its atom's shortest bond.", "A label such as Zr1 counts that element's sites, in the structure's order.", "r²SCAN puts the magnetic metals Cr, Fe and Co too low in energy beside many of their compounds, so one that has been made can seem unstable, most of all where that element is among its competing phases.", "Plain r²SCAN's moments in the antiferromagnetic metals that we tested were about right where the measured ones are large, but 1 to 2 μB too high where those are about 2 μB or less. Plain r²SCAN also gives moments, small or large, to many metals that have no magnetic order."], "caution": "Some of these results are doubtful; see the notes after them.", "structure": {"cell": {"a": 8.527, "b": 5.201, "c": 8.988}, "sites": [["Zr", "4c", 0.197, 0, 0], ["Zr", "4c", 0.3187, 0, 0.3314], ["Mo", "2a", 0, 0, 0.4967], ["Mo", "2b", 0.5, 0, 0.829], ["Mo", "4d", 0, 0.249, 0.2481], ["Fe", "4c", 0.2601, 0, 0.6629], ["Fe", "4e", 0.5, 0.2475, 0.0753]], "relaxed_in": "r²SCAN", "starting_structure": "a calculated one from the Alexandria database"}, "values": {"magnetic_order": "antiferromagnetic", "kind_of_order_is_decided_in_this_method": true, "net_moment_μB_per_formula_unit": 0.0, "site_moments_μB": {"Zr1": [0.17, -0.17], "Zr2": [0.06, -0.06], "Mo2": [0.05, -0.05], "Fe1": [2.64, -2.64], "Fe2": [2.62, -2.62]}, "list_of_orders": [{"order": "the ground state's order (spins opposed in none of the Fe1–Fe2 pairs at 2.53 Å, none of the Fe2–Fe2 pairs at 2.60 Å, all of the Fe1–Fe1 pairs at 4.44 Å, none of the Fe1–Fe2 pairs at 4.46 Å and all at 4.48 Å)", "energy_meV_per_magnetic_atom": -84}, {"order": "spins opposed in none of the Fe1–Fe2 pairs at 2.53 Å, none of the Fe2–Fe2 pairs at 2.60 Å, none of the Fe1–Fe1 pairs at 4.44 Å, none of the Fe1–Fe2 pairs at 4.46 Å and all at 4.48 Å", "energy_meV_per_magnetic_atom": -71}, {"order": "spins opposed in none of the Fe1–Fe2 pairs at 2.53 Å, none of the Fe2–Fe2 pairs at 2.60 Å, all of the Fe1–Fe1 pairs at 4.44 Å, none of the Fe1–Fe2 pairs at 4.46 Å and none at 4.48 Å", "energy_meV_per_magnetic_atom": -14.3}, {"order": "parallel spins", "energy_meV_per_magnetic_atom": 0}, {"order": "spins opposed in all of the Fe1–Fe2 pairs at 2.53 Å, none of the Fe2–Fe2 pairs at 2.60 Å, all of the Fe1–Fe1 pairs at 4.44 Å, all of the Fe1–Fe2 pairs at 4.46 Å and none at 4.48 Å", "energy_meV_per_magnetic_atom": 171}]}, "ground_state": {"method": "r²SCAN", "program": "dft", "energy_above_hull_meV_per_atom": 65}, "notes_on_the_results": {"notes": ["By their coarse meshes of k-points, the list's energies can be several meV off.", "Spins are parallel out to 4.09 Å, and opposed in all of the Fe1–Fe2 pairs at 4.43 Å and in all of the Fe1–Fe1 pairs at 4.44 Å. The spins form (102) layers 1.8 to 2.2 Å apart, two up and two down.", "This is the lowest state found from 19 collinear starts. The list's distances and energies, per Fe, are from rougher runs with fewer k-points, on the structure relaxed from parallel spins. With the two compared states relaxed and with the full k-points, this state lies 89 meV per Fe below parallel spins. The list leaves out further states, from +29 up."]}}